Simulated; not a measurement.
{"formula": "Tl2SnCl2F2", "space_group": "I4/mmm", "property": "orbital make-up of the electronic states", "method": {"name": "r²SCAN+rVV10, with Löwdin's projections of the states", "program": "our DFT code", "known_error": "In our tests on 61 crystals, our DFT code and VASP agreed within 0.05 eV on a centre and 1 point on a share nine times in ten, but another choice of orbitals often changes a share by 10 to 60% of itself, and typically moves a centre by 0.1 eV, or by 0.3 for an early metal's d and 0.7 for a metal's p."}, "notes": ["Our DFT code projects the states on free atoms' orbitals, made orthogonal by Löwdin's method, and our own script averages over energy, so counts and shares are approximate.", "A shell's centre is the mean energy of the middle 80% of its filled states, over all its element's atoms, and its marks are the means around their 10% and 90% points. Its count includes its share of the bonds, so a formally empty shell has one too.", "What a shell has below the lowest energy that is counted, as in the 2s bands of N, O and F, is left out, so its count can be short.", "Energies are from the valence-band top, and states are counted down to −12 eV, or −17 for Tl 6s and Sn 5s. A shell may have gaps between its marks, so its centre is a mean and needn't be a level. Weight in a distant band can pull a mark far out, and the centre too.", "The shares of the highest filled and the lowest empty state are means over any states that are degenerate with them. Those within 0.3 eV can differ, since a flatter band nearby can outweigh that state.", "The rest of the states lies in shells that aren't named, such as most elements' outer s, or in no orbital, as between the atoms.", "These states are calculated without spin–orbit coupling, which would split Sn 5p and Tl 6p.", "The remaining notes are on the crystal's structure and ground state.", "Without spin–orbit coupling, the gap in r²SCAN+rVV10 of a halide of Tl or Pb is typically about 10% too narrow.", "With spin–orbit coupling a gap in r²SCAN+rVV10 is usually too narrow, so it needn't be nearer the real one than the gap without."], "values": {"filled_shells": {"Tl 6s": {"electrons_per_atom": 1.9, "centre_eV": -5.03, "lower_mark_eV": -6.6, "upper_mark_eV": -2.6}, "Tl 6p": {"electrons_per_atom": 0.6, "centre_eV": -4.41, "lower_mark_eV": -6.2, "upper_mark_eV": -2.3}, "Sn 5s": {"electrons_per_atom": 1.8, "centre_eV": -4.8, "lower_mark_eV": -8.8, "upper_mark_eV": -0.9}, "Sn 5p": {"electrons_per_atom": 0.9, "centre_eV": -5.71, "lower_mark_eV": -7.1, "upper_mark_eV": -2.9}, "Cl 3p": {"electrons_per_atom": 5.4, "centre_eV": -3.74, "lower_mark_eV": -5.6, "upper_mark_eV": -2.5}, "F 2p": {"electrons_per_atom": 5.6, "centre_eV": -5.38, "lower_mark_eV": -7.2, "upper_mark_eV": -4.0}}, "shares_within_0.3_eV_of_the_valence_band_top_percent": {"Sn 5s": 46, "F 2p": 33, "Cl 3p": 12, "Tl 6p": 4, "Sn 5p": 2, "Tl 6s": 1, "the rest": 2}, "shares_within_0.3_eV_of_the_conduction_band_bottom_percent": {"Tl 6p": 54, "Sn 5p": 25, "F 2p": 5, "Cl 3p": 3, "Tl 6s": 1, "Sn 5s": 1, "the rest": 11}, "shares_of_the_highest_filled_state_percent": {"Sn 5s": 48, "F 2p": 36, "Cl 3p": 11, "Tl 6p": 3, "Tl 6s": 1, "the rest": 2}, "shares_of_the_lowest_empty_state_percent": {"Tl 6p": 56, "Sn 5p": 22, "F 2p": 6, "Cl 3p": 2, "Tl 6s": 1, "the rest": 12}}, "structure": {"cell": {"a": 4.603, "c": 16.309}, "sites": [["Tl", "4e", 0, 0, 0.3632], ["Sn", "2a", 0, 0, 0], ["Cl", "4e", 0, 0, 0.1775], ["F", "4c", 0, 0.5, 0]], "relaxed_in": "r²SCAN+rVV10", "starting_structure": "a calculated one from the Alexandria database"}, "ground_state": {"method": "r²SCAN+rVV10", "program": "our DFT code", "energy_above_hull_meV_per_atom": 92, "magnetic_order": "none"}, "run_times": {"this_property": ["Our DFT code, r²SCAN+rVV10 single point with density of states (7 atoms, 6×6×6 k-mesh, 13×13×13 k-mesh for the density of states): 18 s on 16 vCPUs (AMD EPYC)."]}}